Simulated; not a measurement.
{"formula": "CsRbHgBr4", "space_group": "P2_1/m", "property": "lattice thermal conductivity", "of": {"temperature_K": 300}, "method": {"name": "harmonic phonons by finite displacements in r²SCAN+rVV10", "program": "Our DFT code for the forces and phonopy 4.13 for the interpolation, with our own scripts for the force constants and sums", "known_error": "In our tests of r²SCAN, 11 of 136 crystals with a measured structure had an imaginary mode, and in 7 crystals whose lowest mode was at 20i to 73i cm⁻¹, VASP's lay within 9 cm⁻¹ of it."}, "notes": ["Wavevectors q are in the reciprocal axes of the conventional cell.", "The values leave out spin–orbit coupling.", "The remaining notes are on the crystal's structure and ground state.", "The gap of a halide in r²SCAN+rVV10 is typically 25 to 35% too narrow, by our tests."], "values": {"conductivity_W_per_m_K": null}, "structure": {"cell": {"a": 7.048, "b": 7.673, "c": 10.414, "beta": 111.94}, "sites": [["Cs", "2e", 0.2076, 0.25, 0.4144], ["Rb", "2e", 0.3057, 0.25, 0.9628], ["Hg", "2e", 0.6949, 0.25, 0.7863], ["Br", "2e", 0.9167, 0.25, 0.6369], ["Br", "2e", 0.8821, 0.25, 0.059], ["Br", "4f", 0.4447, 0.519, 0.7305]], "relaxed_in": "r²SCAN+rVV10", "starting_structure": "a calculated one from the Alexandria database"}, "ground_state": {"method": "r²SCAN+rVV10", "program": "our DFT code", "energy_above_hull_meV_per_atom": 7, "magnetic_order": "none"}, "notes_on_the_results": {"notes": ["No conductivity was calculated, since the Boltzmann equation needs every phonon to be real.", "There are imaginary modes at 4 of the 8 wavevectors that were calculated. The lowest calculated mode is 18i cm⁻¹ at q = (1/2, 0, 0). It has 86% of its kinetic energy on Br and 12% on Rb, and moves the atoms mostly along b. Br moves furthest. So the crystal would probably distort at 0 K, unless zero-point motion prevents it. Heat can make such a structure stable, which harmonic phonons can't show."]}, "run_times": {"this_property": ["Our DFT code, r²SCAN+rVV10 single point (14 atoms, 48 k-points): 39 s on 4 vCPUs (Intel Xeon).", "Our DFT code, r²SCAN+rVV10 single point, 109 runs: from 9 s (14 atoms, 48 k-points) to 49 s (28 atoms, 24 k-points) on 16 vCPUs, summing to 49 min.", "Our DFT code, r²SCAN DFPT permittivity and Born charges with their ground state (14 atoms, 30 k-points, further k-points of its own for the field's response): 39 s on 16 vCPUs (Intel Xeon).", "phonopy, phonon spectrum and thermal properties from given force constants (14 atoms): 4 s on 4 vCPUs (AMD EPYC).", "phonopy, phonon density of states from given force constants (14 atoms): 2 s on 4 vCPUs (AMD EPYC).", "Together these used 13 vCPU-hours."]}}